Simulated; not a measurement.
{"property": "binding of a point defect to a dislocation", "host": "GaP", "host_structure": "zinc-blende", "dislocation": "Lomer edge dislocation", "burgers_vector": "1/2⟨110⟩, 3.86 Å long", "line": "⟨110⟩", "glide_plane": "{001}", "core": "Ga core", "form": "5/7 ring (rings as seen along the line)", "defect": "interstitial H", "series": ["Interstitials at the Lomer edge dislocation (Ga core) in GaP, by defect", "Interstitial H at the dislocations of GaP, by dislocation"], "definition": "The defect's energy in the perfect crystal less that at its best place found at the core, each over the same cell without it, so that a positive value means attraction. The defect is defined by the atoms added and removed, and may take any shape. The main value has the Fermi level at the middle of each method's own gap, and on each side the charge that HSE06 makes stable there, among those found. The cores' own bands keep their filling.", "cell": "A periodic cell of 560 atoms, 15.4 Å long along the line, has two straight dislocations of opposite sign. Each lies 19 Å from the nearest other, and the cell was strained to cancel its mean stress, except along the line. The two cores are chemically unlike, and can carry opposite charges, which shifts each one's electrostatic potential. One dislocation takes the defect.", "method": "Plane-wave PAW DFT in our DFT code, at 0 K, with no vibrations or spin–orbit coupling. Every run has a cutoff of 330 eV (the middle of its fade, and below the program's default for many elements) and Gaussian smearing of 0.01 eV. r²SCAN relaxed the structures, at its own lattice. The values in HSE06 and a dielectric-dependent r²SCAN hybrid (10.7% exact exchange, which is 1/ε∞ in r²SCAN) are single points on those. Each supercell's energy follows our DFT code's search for lower electronic states, magnetic ones included. The reference is a perfect supercell of 576 atoms with the same length along the line. Forces are under 0.02 eV/Å, at the k-point (¼, ¼, ¼). Charged cells have Kumagai and Oba's correction, with r²SCAN's static permittivity (a mean of 11.4), and the two cells are aligned by the potential at the atoms farthest from the cores. A charge counts only where our own test finds its carriers bound to the defect, and not spread through the cell or along a core. A carrier that only a hybrid's own relaxation would trap is missed.", "search": "At the core the learned potential PET-MAD made 93 relaxations, from unlike hollows and other places and from random leaps. At each charge of the main search another learned potential relaxed 73 starts. DFT relaxed 14 structures: the lowest of those, and at other charges its own lowest and some with a bond opened. The perfect crystal was searched likewise, with 10 in DFT.", "known_errors": "This kind of calculation missed its small check against measurements. In Si, r²SCAN binds neutral O 44% and neutral B 90% more strongly than measured, and neutral Au 53% more weakly, though measurements average over sites. A weaker check of sites, mostly against images of nitride alloys, passed with 9 of 10: in eight cases in GaN, AlN and diamond (four from one experiment) r²SCAN puts the solute on the observed side of the core, as its size alone would, and in GaN it picks the dislocation that gathers more Al, but not the one that gathers more Mg. Binding energies in other hosts, and the charge levels, are unchecked. In 15 repeats, a cell with 1.8 times the atoms changed r²SCAN's binding by 0.025 eV (3%) on average, and by up to 0.08 eV (20%) for a charged dopant in GaAs. In 5, a longer line changed it by 0.016 eV (1%) on average. In 29 random cases, two searches from different seeds, one twice as wide and neither with exchanges of atoms, gave main values within 0.05 eV in 25. For a vacancy and an interstitial in SiC they differed by 0.6 and 0.7 eV (19 and 66%). In 6 cases the energy at some charge differed by over 0.1 eV, so the other charges and the levels are less sure. On 67 bindings in 14 semiconductors, r²SCAN in VASP differed by 0.024 eV (2%) on average, and at most by 0.18 eV (43%), for Cu in InP. That leaves out five in which VASP ended in another spin state, and those in which it gave no value. In 58 tests of r²SCAN, PBEsol and RPBE on small cells, these settings gave forces within 0.5% of those at 600 eV with the default cores.", "doubts": ["A charged defect's binding here includes the electrostatic potential of a charged line, which depends on the distance to the other core, and in a real crystal on its screening.", "Some of these results are doubtful; see the notes after them."], "charge": {"at_the_core": 1, "in_the_perfect_crystal": 1}, "binding_energy_eV": {"r²SCAN": 1.68, "HSE06": 1.7, "dielectric-dependent r²SCAN hybrid": 1.74}, "by_charge": {"+3": {"r²SCAN in the perfect crystal": "not calculated"}, "+2": {"r²SCAN at the core": "1 P at 1.43 Å, 1.0 μB, but not stable while the clean core is neutral, so the core itself may hold these carriers", "r²SCAN in the perfect crystal": "not calculated"}, "+1": {"r²SCAN at the core": "2 Ga at 1.69 Å, 0.0 μB", "r²SCAN in the perfect crystal": "1 P at 1.42 Å, 0.0 μB", "binding_eV": {"r²SCAN": 1.68, "HSE06": 1.7}}, "0": {"r²SCAN at the core": "leaves electrons in a band", "r²SCAN in the perfect crystal": "1 P at 1.50 Å, 1.0 μB"}, "−1": {"r²SCAN at the core": "leaves electrons in a band", "r²SCAN in the perfect crystal": "1 Ga at 1.72 Å, 0.0 μB"}}, "charge_levels": {"about": "Transitions between the charges that count, in eV above the perfect crystal's valence edge, so with no shallow, hydrogen-like ones. HSE06 has only the charges that r²SCAN makes stable in or near its gap, at the core or in the crystal. The core's are given only within the window in which the clean core stays neutral, as judged by the clean array's bands and by opening a bond to trap two carriers.", "r²SCAN": {"crystal's_gap": 1.85, "in_the_perfect_crystal": {"+1/−1": 1.03}, "window": [0.34, 1.14], "at_the_core": "none found", "binding_eV_with_the_Fermi_level_at_the_window's_ends": [1.68, 1.46]}, "HSE06": {"crystal's_gap": 2.23, "in_the_perfect_crystal": {"+1/−1": 1.3}, "window": [0.5, 1.59], "at_the_core": "none found", "binding_eV_with_the_Fermi_level_at_the_window's_ends": [1.7, 1.13]}}, "structures_in_r²SCAN": {"about": "Of the main states. Atoms are given in Å from the guest, with z along the line, and at the core y normal to {001}. The crystal's nearest neighbours are 2.36 Å apart. An interstitial's clean site is the six nearest atoms of the clean cell. A Löwdin charge depends on its basis, and suits only a comparison of the two places.", "clean_core": {"period_ang": 3.86, "in_7.71_ang_of_line": {"rings_of_3_4_5_or_7_atoms": {"5": 4, "7": 4}, "atoms_without_their_four_usual_neighbours": {"Ga bonded to 1 Ga and 3 P": 4}}, "shortest_and_longest_bonds_ang": {"Ga–P": [2.27, 2.62], "Ga–Ga": [2.42, 2.42]}, "least_and_greatest_bond_angle_deg": [99, 133]}, "at_the_core": {"ang_from_the_core's_middle": 1.2, "side": "the extra half-plane's (compressed)", "clean_site's_Voronoi_volume_percent_over_the_crystal's": -0.1, "electron's_potential_energy_at_the_clean_site_over_the_far_atoms'_eV": 0.77, "nearest_atoms": "2 Ga at 1.69 Å", "host_atoms_that_moved_over_0.3_bonds": 0, "Lowdin_charge_e": -0.09, "moment_added_to_the_cell_muB": 0.0, "charge_correction_eV": 0.07, "atoms": ["H 0.00 0.00 0.00", "Ga 1.53 -0.70 0.00", "Ga -1.54 -0.70 0.00", "P 2.87 1.16 0.00", "P -2.87 1.16 0.00", "P -1.75 -1.86 1.97", "P 1.75 -1.86 1.97", "P -1.75 -1.85 -1.98", "P 1.75 -1.85 -1.98", "Ga 0.00 -3.32 1.92", "Ga 0.00 -3.32 -1.92", "Ga -2.35 2.45 1.94", "Ga 2.35 2.45 1.94", "Ga -2.35 2.45 -1.95", "Ga 2.35 2.45 -1.95", "P 0.00 3.59 1.93", "P 0.00 3.59 -1.93", "Ga 1.21 -0.56 3.88", "Ga -1.21 -0.56 3.88", "Ga 1.21 -0.56 -3.88", "Ga -1.21 -0.56 -3.88"]}, "in_the_perfect_crystal": {"nearest_atoms": "1 P at 1.42 Å", "host_atoms_that_moved_over_0.3_bonds": 0, "Lowdin_charge_e": -0.02, "moment_added_to_the_cell_muB": 0.0, "charge_correction_eV": 0.07, "atoms": ["H 0.00 0.00 0.00", "P 0.01 1.42 0.00", "Ga 0.02 -1.88 0.00", "Ga -1.14 1.93 -2.01", "Ga -1.14 1.93 2.01", "Ga 2.33 1.92 0.00", "P -2.27 -2.14 0.00", "P 1.16 -2.14 -1.98", "P 1.16 -2.14 1.98", "P -3.33 1.06 -1.93", "P -3.33 1.06 1.93", "P 0.02 1.06 -3.86", "P 0.02 1.06 3.86", "P 3.36 1.06 -1.93", "P 3.36 1.06 1.93", "Ga -3.33 -1.30 -1.96", "Ga -3.33 -1.30 1.96", "Ga -0.01 -1.30 -3.87", "Ga -0.01 -1.30 3.87", "Ga 3.38 -1.30 -1.91", "Ga 3.38 -1.30 1.92"]}}, "notes_on_the_results": {"doubts": ["So whatever happens over about 5 Å from a core may owe more to the cell than to a lone dislocation."]}, "run_times": ["r²SCAN relaxation of the host alone in the dipole's cell, with a search for lower electronic states, in our DFT code (560 atoms): 37 s on one H200.", "a search of a defect's sites and shapes, with the learned potential PET-MAD, 2 runs (560 to 576 atoms): 330 to 1,140 s each on 16 vCPUs (AMD EPYC).", "r²SCAN relaxation of the defect in the dipole's cell, with a search for lower electronic states, in our DFT code, 14 runs (561 atoms): 41 to 172 s each on one H100.", "relaxations with a learned potential, and not DFT, 10 runs (561 to 577 atoms): 12 to 27 s each on one shared H100.", "r²SCAN relaxation of the host after the guest has left, in the dipole's cell, with a search for lower electronic states, in our DFT code (560 atoms): 46 s on one H100.", "HSE06 single point of the defect in the dipole's cell, with a search for lower electronic states, in our DFT code, 2 runs (561 atoms): 82 to 84 s each on one H100.", "HSE06 single point of the host alone in the dipole's cell, with a search for lower electronic states, in our DFT code (560 atoms): 84 s on one H200.", "r²SCAN relaxation of carriers that the clean core traps, in the dipole's cell, with a search for lower electronic states, in our DFT code (560 atoms): 41 s on one H200.", "HSE06 single point of carriers that the clean core traps, in the dipole's cell, with a search for lower electronic states, in our DFT code (560 atoms): 81 s on one H100.", "r²SCAN relaxation of carriers that the clean core traps, in the dipole's cell, with a search for lower electronic states, in our DFT code (560 atoms): 63 s on one H100.", "dielectric-dependent r²SCAN hybrid single point of the defect in the dipole's cell, with a search for lower electronic states, in our DFT code (561 atoms): 109 s on one H100.", "dielectric-dependent r²SCAN hybrid single point of the host alone in the dipole's cell, with a search for lower electronic states, in our DFT code (560 atoms): 104 s on one H200.", "r²SCAN relaxation of the host alone in the perfect supercell, with a search for lower electronic states, in our DFT code (576 atoms): 35 s on one H200.", "r²SCAN relaxation of the defect in the perfect supercell, with a search for lower electronic states, in our DFT code, 10 runs (577 atoms): 42 to 92 s each on one H100.", "HSE06 single point of the defect in the perfect supercell, with a search for lower electronic states, in our DFT code, 2 runs (577 atoms): 89 to 92 s each on one H100.", "HSE06 single point of the host alone in the perfect supercell, with a search for lower electronic states, in our DFT code (576 atoms): 79 s on one H200.", "dielectric-dependent r²SCAN hybrid single point of the defect in the perfect supercell, with a search for lower electronic states, in our DFT code (577 atoms): 123 s on one H100.", "dielectric-dependent r²SCAN hybrid single point of the host alone in the perfect supercell, with a search for lower electronic states, in our DFT code (576 atoms): 112 s on one H200."]}